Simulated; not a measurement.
{"formula": "MgNi6Ge6", "space_group": "P6/mmm", "property": "shifts of the vibrations at Γ with pressure", "method": {"name": "harmonic modes at Γ, from force constants by perturbation theory in r²SCAN, in cells with 2% less and more volume, with the shape and atoms relaxed", "program": "The DFT code, with our own scripts for the modes and their slopes", "known_error": "In our only test on a metal, Sb, the slope was nearly twice the measured one, while in 14 insulators without moments, half of 62 measured slopes, all under 10 cm⁻¹ per GPa, were met within 0.4."}, "notes": ["A Grüneisen parameter is −d ln ν/d ln V, and a slope is that times the frequency over the bulk modulus, both at zero pressure and 0 K.", "A line whose frequency is imaginary or zero is given no shift.", "In our tests, two codes' Grüneisen parameters differed by up to 0.15 for lines above 170 cm⁻¹, and mostly by up to 0.4 for those from 90 to 150, and none under 90 was compared. For a line near 90 cm⁻¹ that pressure softens fast, they were −5.9 and −4.4.", "A negative frequency is an imaginary one.", "The k-points can move a metal's low modes far: in our tests a denser mesh raised one by half in one metal, and made a large imaginary one real in another."], "caution": "Some of these results are doubtful; see the notes after them.", "structure": {"cell": {"a": 5.042, "c": 7.79}, "sites": [["Mg", "1a", 0, 0, 0], ["Ni", "6i", 0.5, 0, 0.2504], ["Ge", "2c", "1/3", "2/3", 0], ["Ge", "2d", "1/3", "2/3", 0.5], ["Ge", "2e", 0, 0, 0.3397]], "relaxed_in": "r²SCAN", "starting_structure": "a calculated one from the Materials Project"}, "values": {"highest_mode_slope_cm-1_per_GPa": null, "highest_mode_gruneisen_parameter": null, "least_gruneisen_parameter_of_modes_from_50_cm-1": null, "modes": [{"frequency_cm-1": -81, "symmetry": "B2g", "allowed_in": "neither Raman nor infrared", "gruneisen_parameter": null, "slope_cm-1_per_GPa": null, "kinetic_energy_and_motion": "Ni 100%"}, {"frequency_cm-1": -43, "symmetry": "B1u", "allowed_in": "neither Raman nor infrared", "gruneisen_parameter": null, "slope_cm-1_per_GPa": null, "kinetic_energy_and_motion": "Ni 100%"}, {"frequency_cm-1": 80, "symmetry": "E1u", "allowed_in": "infrared", "gruneisen_parameter": null, "slope_cm-1_per_GPa": null, "kinetic_energy_and_motion": "Ge 66%, Mg 32%"}, {"frequency_cm-1": 84, "symmetry": "E2g", "allowed_in": "Raman", "gruneisen_parameter": null, "slope_cm-1_per_GPa": null, "kinetic_energy_and_motion": "Ni 58%, Ge 42%; stretches Ge–Ge"}, {"frequency_cm-1": 88, "symmetry": "A2u", "allowed_in": "infrared", "gruneisen_parameter": null, "slope_cm-1_per_GPa": null, "kinetic_energy_and_motion": "Ge 68%, Mg 21%"}, {"frequency_cm-1": 102, "symmetry": "E1g", "allowed_in": "Raman", "gruneisen_parameter": null, "slope_cm-1_per_GPa": null, "kinetic_energy_and_motion": "Ni 56%, Ge 44%"}, {"frequency_cm-1": 102, "symmetry": "E2u", "allowed_in": "neither Raman nor infrared", "gruneisen_parameter": null, "slope_cm-1_per_GPa": null, "kinetic_energy_and_motion": "Ni 100%; stretches Ni–Ge"}, {"frequency_cm-1": 139, "symmetry": "E1u", "allowed_in": "infrared", "gruneisen_parameter": null, "slope_cm-1_per_GPa": null, "kinetic_energy_and_motion": "Ge 58%, Ni 39%"}, {"frequency_cm-1": 139, "symmetry": "E1g", "allowed_in": "Raman", "gruneisen_parameter": null, "slope_cm-1_per_GPa": null, "kinetic_energy_and_motion": "Ge 56%, Ni 44%; stretches Ni–Ge"}, {"frequency_cm-1": 147, "symmetry": "E1u", "allowed_in": "infrared", "gruneisen_parameter": null, "slope_cm-1_per_GPa": null, "kinetic_energy_and_motion": "Ge 81%, Ni 17%; stretches Ni–Ge"}, {"frequency_cm-1": 176, "symmetry": "E2g", "allowed_in": "Raman", "gruneisen_parameter": null, "slope_cm-1_per_GPa": null, "kinetic_energy_and_motion": "Ge 99%; stretches Ge–Ge"}, {"frequency_cm-1": 196, "symmetry": "A1g", "allowed_in": "Raman", "gruneisen_parameter": null, "slope_cm-1_per_GPa": null, "kinetic_energy_and_motion": "Ni 98%; stretches Ni–Ge"}, {"frequency_cm-1": 200, "symmetry": "B1g", "allowed_in": "neither Raman nor infrared", "gruneisen_parameter": null, "slope_cm-1_per_GPa": null, "kinetic_energy_and_motion": "Ge 85%, Ni 15%"}, {"frequency_cm-1": 208, "symmetry": "E1u", "allowed_in": "infrared", "gruneisen_parameter": null, "slope_cm-1_per_GPa": null, "kinetic_energy_and_motion": "Mg 60%, Ge 34%"}, {"frequency_cm-1": 215, "symmetry": "E2g", "allowed_in": "Raman", "gruneisen_parameter": null, "slope_cm-1_per_GPa": null, "kinetic_energy_and_motion": "Ge 59%, Ni 41%; stretches Ni–Ge"}, {"frequency_cm-1": 224, "symmetry": "B1g", "allowed_in": "neither Raman nor infrared", "gruneisen_parameter": null, "slope_cm-1_per_GPa": null, "kinetic_energy_and_motion": "Ge 100%; stretches Ni–Ge"}, {"frequency_cm-1": 237, "symmetry": "A2u", "allowed_in": "infrared", "gruneisen_parameter": null, "slope_cm-1_per_GPa": null, "kinetic_energy_and_motion": "Ge 96%; stretches Ni–Ge"}, {"frequency_cm-1": 242, "symmetry": "E1g", "allowed_in": "Raman", "gruneisen_parameter": null, "slope_cm-1_per_GPa": null, "kinetic_energy_and_motion": "Ni 100%"}, {"frequency_cm-1": 250, "symmetry": "E1u", "allowed_in": "infrared", "gruneisen_parameter": null, "slope_cm-1_per_GPa": null, "kinetic_energy_and_motion": "Ni 92%"}, {"frequency_cm-1": 266, "symmetry": "A1g", "allowed_in": "Raman", "gruneisen_parameter": null, "slope_cm-1_per_GPa": null, "kinetic_energy_and_motion": "Ge 98%; stretches Ge–Ge"}, {"frequency_cm-1": 275, "symmetry": "A2u", "allowed_in": "infrared", "gruneisen_parameter": null, "slope_cm-1_per_GPa": null, "kinetic_energy_and_motion": "Ge 55%, Ni 44%; stretches Ni–Ge"}, {"frequency_cm-1": 289, "symmetry": "A2u", "allowed_in": "infrared", "gruneisen_parameter": null, "slope_cm-1_per_GPa": null, "kinetic_energy_and_motion": "Mg 72%, Ge 27%"}, {"frequency_cm-1": 325, "symmetry": "B2u", "allowed_in": "neither Raman nor infrared", "gruneisen_parameter": null, "slope_cm-1_per_GPa": null, "kinetic_energy_and_motion": "Ni 100%"}, {"frequency_cm-1": 344, "symmetry": "B1g", "allowed_in": "neither Raman nor infrared", "gruneisen_parameter": null, "slope_cm-1_per_GPa": null, "kinetic_energy_and_motion": "Ni 85%, Ge 15%; stretches Ni–Ge"}], "bulk_modulus_GPa": 147, "percent_change_of_axes_for_1_percent_of_volume": {"a": 0.4, "c": 0.2}}, "ground_state": {"method": "r²SCAN", "program": "dft", "energy_above_hull_meV_per_atom": 74, "magnetic_order": "none"}, "notes_on_the_results": {"notes": ["If it's really a metal, free electrons largely hide the infrared lines.", "An imaginary frequency means that in r²SCAN the crystal would distort along that vibration. Moving the atoms along the vibration at 81i cm⁻¹ would lower the space group to P-31m.", "No shift counts as a value, since the structure is unstable as calculated.", "Its harmonic spectrum, by frozen waves, has a mode of 82i cm⁻¹ at Γ, so the crystal may distort at 0 K, and all of this is for the undistorted structure."]}, "run_times": {"this_property": ["r²SCAN relaxation in a fixed cell, 5 runs (13 atoms, 700 k-points): from 11 s (2 steps) to 15 s (3 steps) on 16 vCPUs (AMD EPYC), summing to 66 s.", "r²SCAN DFPT Γ-point phonons with their ground state, 3 runs (13 atoms, 700 k-points): 49 to 56 min each on 16 vCPUs (AMD EPYC), summing to 2.6 h.", "Together these used 42 vCPU-hours."]}}